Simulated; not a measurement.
{"material": "amorphous Y₀.₇Mg₀.₃O₁.₃₅ on GaN", "family": "amorphous insulators on GaN and silicon carbide", "design": {"channel": "GaN", "host": "Y", "guest": "Mg", "share": 0.3, "nitrogen": 0}, "what": "one periodic stack of amorphous Y₀.₇Mg₀.₃O₁.₃₅ and GaN(0001), with two interfaces", "formula": "Ga120Mg14Y32H18N120O71", "method": "Quenched from the melt with the learned potential PET-MAD, and partly relaxed in r²SCAN with the channel's inner planes held. The barriers use this stack's line-up, HSE06 edges for the channel, and dielectric-dependent PBE0 edges for the vibrating glass. The channel is two mirrored halves, whose backs are capped with hydrogen and face each other across a gap.", "check_against_measurements": {"summary": "Barriers for holes were compared with 18 photoemission values from three groups, mostly of simple oxides on GaN. A change of insulator within one group's values was 0.63 eV off, against 1.03 eV for predicting no change, but among the metal oxides alone it was hardly better than predicting no change. Barriers for electrons failed the same check (1.6 eV off, no better than no change), and oxynitrides, the interface's own dipole and the other properties are unchecked.", "properties": {"barrier for holes": {"bar": "missed, with an error in a change of 0.63 eV, where 0.5 was allowed and predicting no change gives 1.03", "least_change_taken_as_resolved": "0.65 eV"}}, "failed": {"barrier for electrons": "an error in a change of 1.63 eV, against a bar of 0.50 and 1.60 for predicting no change"}}, "known_limit": "Against 12 measured cases on GaN and SiC, ten of this method's conduction edges were within about 0.8 eV, as often high as low. MgO's was about 3 eV too low, and that of an oxide of Al and Ti 1.5 eV too high. So a change in the barrier for electrons between insulators was no better than predicting none.", "caveats": ["By our own rule, a cell is partly crystallised if its cations' strongest Bragg peak is over half a perfect crystal's. Glassy ones have 0.15 to 0.4 of it, and some lie between.", "The hybrid's gaps of these glasses can miss those of real films by about 2 eV either way. Silica's is 9.9 eV against a measured 8.9 (Afanas'ev and Stesmans, 2000), and MgO's barriers on GaN are 2.3 eV for holes and 0.1 for electrons, against a measured 1.2 and 2.8 (Supardan and colleagues, 2019)."], "quench_ps": 13.8, "partly_crystallised": false, "strongest_bragg_peak_of_the_cations": 0.266, "barriers_ev": {"electrons": 1.81, "holes": 0.678}, "r2scan_gap_at_one_k_point_ev": 1.911, "largest_force_left_ev_angstrom": 0.076, "structure_from_learned_potential": {"lattice_angstrom": [[9.567, 5.524, 0.0], [-9.567, 5.524, 0.0], [0.0, 0.0, 47.304]], "sites_fractional": [["Ga", 0.9983, 0.4972, 0.594], ["Ga", 0.1643, 0.8332, 0.5915], ["Ga", 0.0002, 0.9978, 0.5858], ["Ga", 0.1665, 0.3305, 0.593], ["Ga", 0.3248, 0.6678, 0.5928], ["Ga", 0.3352, 0.1641, 0.5941], ["Ga", 0.4955, 0.4946, 0.5939], ["Ga", 0.6643, 0.8286, 0.5957], ["Ga", 0.4988, 0.9937, 0.5945], ["Ga", 0.666, 0.3278, 0.5927], ["Ga", 0.8284, 0.6613, 0.5929], ["Ga", 0.8338, 0.1647, 0.5978], ["N", 0.1589, 0.6644, 0.5786], ["N", 0.3348, 0.9984, 0.5795], ["N", 0.1685, 0.1641, 0.579], ["N", 0.331, 0.4995, 0.5801], ["N", 0.5002, 0.8301, 0.5799], ["N", 0.499, 0.3308, 0.5797], ["N", 0.6623, 0.6631, 0.5801], ["N", 0.8317, 0.9989, 0.5815], ["N", 0.6685, 0.1606, 0.5807], ["N", 0.8319, 0.496, 0.5793], ["N", 0.9942, 0.8288, 0.5783], ["N", 0.9967, 0.3281, 0.5809], ["Ga", 0.1655, 0.6658, 0.5379], ["Ga", 0.3345, 0.0003, 0.5384], ["Ga", 0.1689, 0.1682, 0.5374], ["Ga", 0.3338, 0.5006, 0.5386], ["Ga", 0.5001, 0.8331, 0.5388], ["Ga", 0.5003, 0.3335, 0.5385], ["Ga", 0.6657, 0.6662, 0.5388], ["Ga", 0.8306, 0.0002, 0.5385], ["Ga", 0.667, 0.1655, 0.5391], ["Ga", 0.8335, 0.4993, 0.5384], ["Ga", 0.9992, 0.8309, 0.537], ["Ga", 0.9987, 0.3323, 0.5391], ["N", 0.0, 0.5, 0.5247], ["N", 0.1667, 0.8333, 0.5247], ["N", 0.0, 0.0, 0.5247], ["N", 0.1667, 0.3333, 0.5247], ["N", 0.3333, 0.6667, 0.5247], ["N", 0.3333, 0.1667, 0.5247], ["N", 0.5, 0.5, 0.5247], ["N", 0.6667, 0.8333, 0.5247], ["N", 0.5, 0.0, 0.5247], ["N", 0.6667, 0.3333, 0.5247], ["N", 0.8333, 0.6667, 0.5247], ["N", 0.8333, 0.1667, 0.5247], ["Ga", 0.0, 0.5, 0.4833], ["Ga", 0.1667, 0.8333, 0.4833], ["Ga", 0.0, 0.0, 0.4833], ["Ga", 0.1667, 0.3333, 0.4833], ["Ga", 0.3333, 0.6667, 0.4833], ["Ga", 0.3333, 0.1667, 0.4833], ["Ga", 0.5, 0.5, 0.4833], ["Ga", 0.6667, 0.8333, 0.4833], ["Ga", 0.5, 0.0, 0.4833], ["Ga", 0.6667, 0.3333, 0.4833], ["Ga", 0.8333, 0.6667, 0.4833], ["Ga", 0.8333, 0.1667, 0.4833], ["N", 0.1667, 0.6667, 0.4698], ["N", 0.3333, 1.0, 0.4698], ["N", 0.1667, 0.1667, 0.4698], ["N", 0.3333, 0.5, 0.4698], ["N", 0.5, 0.8333, 0.4698], ["N", 0.5, 0.3333, 0.4698], ["N", 0.6667, 0.6667, 0.4698], ["N", 0.8333, 1.0, 0.4698], ["N", 0.6667, 0.1667, 0.4698], ["N", 0.8333, 0.5, 0.4698], ["N", 0.0, 0.8333, 0.4698], ["N", 1.0, 0.3333, 0.4698], ["Ga", 0.1667, 0.6667, 0.4284], ["Ga", 0.3333, 1.0, 0.4284], ["Ga", 0.1667, 0.1667, 0.4284], ["Ga", 0.3333, 0.5, 0.4284], ["Ga", 0.5, 0.8333, 0.4284], ["Ga", 0.5, 0.3333, 0.4284], ["Ga", 0.6667, 0.6667, 0.4284], ["Ga", 0.8333, 1.0, 0.4284], ["Ga", 0.6667, 0.1667, 0.4284], ["Ga", 0.8333, 0.5, 0.4284], ["Ga", 0.0, 0.8333, 0.4284], ["Ga", 1.0, 0.3333, 0.4284], ["N", 0.0, 0.5, 0.4149], ["N", 0.1667, 0.8333, 0.4149], ["N", 0.0, 0.0, 0.4149], ["N", 0.1667, 0.3333, 0.4149], ["N", 0.3333, 0.6667, 0.4149], ["N", 0.3333, 0.1667, 0.4149], ["N", 0.5, 0.5, 0.4149], ["N", 0.6667, 0.8333, 0.4149], ["N", 0.5, 0.0, 0.4149], ["N", 0.6667, 0.3333, 0.4149], ["N", 0.8333, 0.6667, 0.4149], ["N", 0.8333, 0.1667, 0.4149], ["Ga", 0.0, 0.5, 0.3735], ["Ga", 0.1667, 0.8333, 0.3735], ["Ga", 0.0, 0.0, 0.3735], ["Ga", 0.1667, 0.3333, 0.3735], ["Ga", 0.3333, 0.6667, 0.3735], ["Ga", 0.3333, 0.1667, 0.3735], ["Ga", 0.5, 0.5, 0.3735], ["Ga", 0.6667, 0.8333, 0.3735], ["Ga", 0.5, 0.0, 0.3735], ["Ga", 0.6667, 0.3333, 0.3735], ["Ga", 0.8333, 0.6667, 0.3735], ["Ga", 0.8333, 0.1667, 0.3735], ["N", 0.1667, 0.6667, 0.36], ["N", 0.3333, 1.0, 0.36], ["N", 0.1667, 0.1667, 0.36], ["N", 0.3333, 0.5, 0.36], ["N", 0.5, 0.8333, 0.36], ["N", 0.5, 0.3333, 0.36], ["N", 0.6667, 0.6667, 0.36], ["N", 0.8333, 1.0, 0.36], ["N", 0.6667, 0.1667, 0.36], ["N", 0.8333, 0.5, 0.36], ["N", 0.0, 0.8333, 0.36], ["N", 1.0, 0.3333, 0.36], ["H", 0.3333, 1.0, 0.3384], ["H", 0.1667, 0.1667, 0.3384], ["H", 0.3333, 0.5, 0.3384], ["H", 0.5, 0.8333, 0.3384], ["H", 0.6667, 0.6667, 0.3384], ["H", 0.6667, 0.1667, 0.3384], ["H", 0.8333, 0.5, 0.3384], ["H", 0.0, 0.8333, 0.3384], ["H", 1.0, 0.3333, 0.3384], ["Ga", 0.0005, 0.4978, 0.9994], ["Ga", 0.168, 0.8252, 0.9982], ["Ga", 0.0049, 0.9946, 0.0004], ["Ga", 0.169, 0.3327, 0.0083], ["Ga", 0.3351, 0.6599, 0.9963], ["Ga", 0.3409, 0.1681, 0.0018], ["Ga", 0.512, 0.5053, 0.0006], ["Ga", 0.6769, 0.8376, 0.9959], ["Ga", 0.5028, 0.9987, 0.0064], ["Ga", 0.6722, 0.3352, 0.9984], ["Ga", 0.839, 0.6664, 0.0006], ["Ga", 0.8414, 0.1658, 0.0001], ["N", 0.1728, 0.6618, 0.013], ["N", 0.334, 0.9957, 0.0136], ["N", 0.1704, 0.1653, 0.0143], ["N", 0.3395, 0.4997, 0.0133], ["N", 0.5032, 0.8292, 0.0107], ["N", 0.5076, 0.3362, 0.0142], ["N", 0.673, 0.6742, 0.0138], ["N", 0.8383, 0.9984, 0.0133], ["N", 0.6716, 0.1662, 0.0131], ["N", 0.8355, 0.497, 0.014], ["N", 0.0086, 0.8328, 0.0145], ["N", 0.0025, 0.3331, 0.0151], ["Ga", 0.1675, 0.6661, 0.054], ["Ga", 0.3313, 0.9983, 0.0555], ["Ga", 0.1664, 0.1644, 0.056], ["Ga", 0.3363, 0.5024, 0.0554], ["Ga", 0.5008, 0.8304, 0.0544], ["Ga", 0.5021, 0.3346, 0.0549], ["Ga", 0.6685, 0.6688, 0.0545], ["Ga", 0.8333, 0.9988, 0.0544], ["Ga", 0.6688, 0.1689, 0.0552], ["Ga", 0.8335, 0.4999, 0.0547], ["Ga", 0.001, 0.8327, 0.0549], ["Ga", 0.9985, 0.3338, 0.0561], ["N", 0.0, 0.5, 0.0684], ["N", 0.1667, 0.8333, 0.0684], ["N", 0.0, 0.0, 0.0684], ["N", 0.1667, 0.3333, 0.0684], ["N", 0.3333, 0.6667, 0.0684], ["N", 0.3333, 0.1667, 0.0684], ["N", 0.5, 0.5, 0.0684], ["N", 0.6667, 0.8333, 0.0684], ["N", 0.5, 0.0, 0.0684], ["N", 0.6667, 0.3333, 0.0684], ["N", 0.8333, 0.6667, 0.0684], ["N", 0.8333, 0.1667, 0.0684], ["Ga", 0.0, 0.5, 0.1098], ["Ga", 0.1667, 0.8333, 0.1098], ["Ga", 0.0, 0.0, 0.1098], ["Ga", 0.1667, 0.3333, 0.1098], ["Ga", 0.3333, 0.6667, 0.1098], ["Ga", 0.3333, 0.1667, 0.1098], ["Ga", 0.5, 0.5, 0.1098], ["Ga", 0.6667, 0.8333, 0.1098], ["Ga", 0.5, 0.0, 0.1098], ["Ga", 0.6667, 0.3333, 0.1098], ["Ga", 0.8333, 0.6667, 0.1098], ["Ga", 0.8333, 0.1667, 0.1098], ["N", 0.1667, 0.6667, 0.1233], ["N", 0.3333, 1.0, 0.1233], ["N", 0.1667, 0.1667, 0.1233], ["N", 0.3333, 0.5, 0.1233], ["N", 0.5, 0.8333, 0.1233], ["N", 0.5, 0.3333, 0.1233], ["N", 0.6667, 0.6667, 0.1233], ["N", 0.8333, 1.0, 0.1233], ["N", 0.6667, 0.1667, 0.1233], ["N", 0.8333, 0.5, 0.1233], ["N", 0.0, 0.8333, 0.1233], ["N", 1.0, 0.3333, 0.1233], ["Ga", 0.1667, 0.6667, 0.1647], ["Ga", 0.3333, 1.0, 0.1647], ["Ga", 0.1667, 0.1667, 0.1647], ["Ga", 0.3333, 0.5, 0.1647], ["Ga", 0.5, 0.8333, 0.1647], ["Ga", 0.5, 0.3333, 0.1647], ["Ga", 0.6667, 0.6667, 0.1647], ["Ga", 0.8333, 1.0, 0.1647], ["Ga", 0.6667, 0.1667, 0.1647], ["Ga", 0.8333, 0.5, 0.1647], ["Ga", 0.0, 0.8333, 0.1647], ["Ga", 1.0, 0.3333, 0.1647], ["N", 0.0, 0.5, 0.1782], ["N", 0.1667, 0.8333, 0.1782], ["N", 0.0, 0.0, 0.1782], ["N", 0.1667, 0.3333, 0.1782], ["N", 0.3333, 0.6667, 0.1782], ["N", 0.3333, 0.1667, 0.1782], ["N", 0.5, 0.5, 0.1782], ["N", 0.6667, 0.8333, 0.1782], ["N", 0.5, 0.0, 0.1782], ["N", 0.6667, 0.3333, 0.1782], ["N", 0.8333, 0.6667, 0.1782], ["N", 0.8333, 0.1667, 0.1782], ["Ga", 0.0, 0.5, 0.2196], ["Ga", 0.1667, 0.8333, 0.2196], ["Ga", 0.0, 0.0, 0.2196], ["Ga", 0.1667, 0.3333, 0.2196], ["Ga", 0.3333, 0.6667, 0.2196], ["Ga", 0.3333, 0.1667, 0.2196], ["Ga", 0.5, 0.5, 0.2196], ["Ga", 0.6667, 0.8333, 0.2196], ["Ga", 0.5, 0.0, 0.2196], ["Ga", 0.6667, 0.3333, 0.2196], ["Ga", 0.8333, 0.6667, 0.2196], ["Ga", 0.8333, 0.1667, 0.2196], ["N", 0.1667, 0.6667, 0.2331], ["N", 0.3333, 1.0, 0.2331], ["N", 0.1667, 0.1667, 0.2331], ["N", 0.3333, 0.5, 0.2331], ["N", 0.5, 0.8333, 0.2331], ["N", 0.5, 0.3333, 0.2331], ["N", 0.6667, 0.6667, 0.2331], ["N", 0.8333, 1.0, 0.2331], ["N", 0.6667, 0.1667, 0.2331], ["N", 0.8333, 0.5, 0.2331], ["N", 0.0, 0.8333, 0.2331], ["N", 1.0, 0.3333, 0.2331], ["H", 0.3333, 1.0, 0.2547], ["H", 0.1667, 0.1667, 0.2547], ["H", 0.3333, 0.5, 0.2547], ["H", 0.5, 0.8333, 0.2547], ["H", 0.6667, 0.6667, 0.2547], ["H", 0.6667, 0.1667, 0.2547], ["H", 0.8333, 0.5, 0.2547], ["H", 0.0, 0.8333, 0.2547], ["H", 1.0, 0.3333, 0.2547], ["Y", 0.7711, 0.9965, 0.7568], ["O", 0.4863, 0.4848, 0.6338], ["O", 0.5372, 0.0904, 0.8493], ["Y", 0.6129, 0.6571, 0.7865], ["O", 0.7277, 0.4344, 0.8713], ["Y", 0.1217, 0.7618, 0.8139], ["Y", 0.4303, 0.5537, 0.7188], ["O", 0.0099, 0.1064, 0.9093], ["Mg", 0.7102, 0.6936, 0.9414], ["O", 0.8356, 0.4795, 0.7429], ["O", 0.0003, 0.7745, 0.7372], ["O", 0.7122, 0.1073, 0.9089], ["Mg", 0.011, 0.8179, 0.9421], ["O", 0.0215, 0.9976, 0.9617], ["Mg", 0.655, 0.1579, 0.65], ["O", 0.8689, 0.1775, 0.9625], ["Mg", 0.9089, 0.4517, 0.865], ["O", 0.9977, 0.4789, 0.9616], ["Y", 0.9351, 0.3725, 0.8024], ["Y", 0.3744, 0.3239, 0.7737], ["Y", 0.0692, 0.2451, 0.7257], ["O", 0.7444, 0.0446, 0.7112], ["O", 0.9792, 0.4104, 0.8998], ["O", 0.6649, 0.3156, 0.6314], ["O", 0.8275, 0.6489, 0.6313], ["O", 0.3258, 0.6298, 0.9572], ["O", 0.6504, 0.681, 0.7407], ["Y", 0.0807, 0.9552, 0.7053], ["O", 0.3071, 0.6853, 0.6305], ["O", 0.698, 0.8605, 0.9563], ["O", 0.0275, 0.0872, 0.8498], ["O", 0.5555, 0.7751, 0.6898], ["O", 0.8445, 0.5254, 0.6846], ["Y", 0.5921, 0.8747, 0.9073], ["Mg", 0.4769, 0.2362, 0.7098], ["Mg", 0.7141, 0.1301, 0.8666], ["O", 0.2982, 0.1122, 0.6906], ["O", 0.5355, 0.9232, 0.7555], ["O", 0.5375, 0.5243, 0.9623], ["Mg", 0.8785, 0.032, 0.9424], ["O", 0.8319, 0.1595, 0.6392], ["Y", 0.2883, 0.2824, 0.6641], ["O", 0.8113, 0.861, 0.7864], ["O", 0.6664, 0.3262, 0.9596], ["O", 0.3309, 0.1611, 0.6327], ["Y", 0.7873, 0.6322, 0.7172], ["Y", 0.4937, 0.8604, 0.839], ["O", 0.517, 0.4808, 0.8506], ["Mg", 0.6887, 0.3905, 0.7701], ["Y", 0.0054, 0.9205, 0.88], ["Y", 0.5333, 0.0784, 0.7882], ["O", 0.3499, 0.8614, 0.8056], ["O", 0.9921, 0.0318, 0.7414], ["Mg", 0.3798, 0.3664, 0.8796], ["Mg", 0.3516, 0.4801, 0.8318], ["O", 0.8389, 0.7847, 0.8487], ["O", 0.1658, 0.8078, 0.6886], ["Y", 0.7775, 0.2781, 0.72], ["Y", 0.8303, 0.3108, 0.9343], ["O", 0.0514, 0.1514, 0.6836], ["Mg", 0.9785, 0.887, 0.7668], ["Y", 0.7856, 0.9421, 0.672], ["O", 0.355, 0.1793, 0.9642], ["Y", 0.8296, 0.9578, 0.8285], ["Y", 0.6647, 0.475, 0.6549], ["Y", 0.1984, 0.1396, 0.933], ["O", 0.0993, 0.9299, 0.7975], ["O", 0.409, 0.1753, 0.8019], ["Y", 0.3461, 0.9987, 0.88], ["O", 0.8877, 0.2289, 0.7589], ["O", 0.1766, 0.9615, 0.9116], ["O", 0.4555, 0.6724, 0.8159], ["O", 0.6882, 0.9301, 0.8648], ["Y", 0.0092, 0.6729, 0.6548], ["O", 0.2914, 0.4743, 0.68], ["Mg", 0.4129, 0.5398, 0.9344], ["O", 0.1688, 0.9004, 0.8529], ["O", 0.1456, 0.8541, 0.6293], ["Y", 0.213, 0.1073, 0.8259], ["O", 0.0003, 0.3898, 0.7057], ["O", 0.5785, 0.1446, 0.6896], ["O", 0.1612, 0.7978, 0.9602], ["O", 0.4989, 0.9975, 0.6335], ["O", 0.9937, 0.5498, 0.8303], ["O", 0.5716, 0.6604, 0.9094], ["O", 0.6641, 0.8236, 0.6345], ["O", 0.2475, 0.419, 0.8673], ["Y", 0.3203, 0.984, 0.6555], ["O", 0.2439, 0.3094, 0.8079], ["Y", 0.4495, 0.6524, 0.6518], ["Y", 0.0426, 0.2706, 0.8769], ["O", 0.1179, 0.6062, 0.7753], ["O", 0.8871, 0.2654, 0.8463], ["O", 0.4028, 0.5419, 0.7659], ["O", 0.59, 0.4582, 0.7919], ["O", 0.161, 0.3074, 0.6311], ["Y", 0.7017, 0.6201, 0.8759], ["Mg", 0.5087, 0.3452, 0.9475], ["Mg", 0.1585, 0.6328, 0.9454], ["O", 0.8495, 0.6803, 0.9633], ["O", 0.5624, 0.226, 0.7469], ["O", 0.7163, 0.2971, 0.802], ["O", 0.2889, 0.3143, 0.7314], ["O", 0.3713, 0.3514, 0.9202], ["O", 0.672, 0.9961, 0.8061], ["Y", 0.3464, 0.7046, 0.7739], ["O", 0.004, 0.4942, 0.6332], ["O", 0.3138, 0.6949, 0.7277], ["Y", 0.0349, 0.3491, 0.6588], ["O", 0.4118, 0.8397, 0.8844], ["Y", 0.5705, 0.3158, 0.8364], ["Y", 0.0787, 0.6212, 0.7282], ["Y", 0.5, 0.9124, 0.7111], ["O", 0.8778, 0.8197, 0.6864], ["O", 0.8641, 0.7663, 0.9103], ["O", 0.3603, 0.1944, 0.8645], ["O", 0.5467, 0.4384, 0.6966]]}, "structure_after_r2scan": {"lattice_angstrom": [[9.567, 5.524, 0.0], [-9.567, 5.524, 0.0], [0.0, 0.0, 47.304]], "sites_fractional": [["Ga", 0.9956, 0.4991, 0.5938], ["Ga", 0.1634, 0.8367, 0.5915], ["Ga", 0.9992, 0.0001, 0.5863], ["Ga", 0.1634, 0.3327, 0.5929], ["Ga", 0.322, 0.6703, 0.5923], ["Ga", 0.3332, 0.1677, 0.5938], ["Ga", 0.4933, 0.4976, 0.5938], ["Ga", 0.662, 0.8307, 0.5955], ["Ga", 0.496, 0.9964, 0.5945], ["Ga", 0.6641, 0.3323, 0.5927], ["Ga", 0.8279, 0.6647, 0.5926], ["Ga", 0.8304, 0.167, 0.5976], ["N", 0.1564, 0.667, 0.5783], ["N", 0.3333, 0.0018, 0.5793], ["N", 0.1664, 0.1669, 0.5789], ["N", 0.3286, 0.5017, 0.5799], ["N", 0.4984, 0.8331, 0.5798], ["N", 0.4974, 0.3341, 0.5795], ["N", 0.6611, 0.6655, 0.58], ["N", 0.8302, 0.0011, 0.5816], ["N", 0.666, 0.164, 0.5808], ["N", 0.8303, 0.4987, 0.5791], ["N", 0.9934, 0.8316, 0.5781], ["N", 0.994, 0.33, 0.5806], ["Ga", 0.1651, 0.6661, 0.5379], ["Ga", 0.3344, 0.0008, 0.5385], ["Ga", 0.1687, 0.1684, 0.5376], ["Ga", 0.3334, 0.5008, 0.5387], ["Ga", 0.4998, 0.8337, 0.5389], ["Ga", 0.5, 0.3339, 0.5385], ["Ga", 0.6655, 0.6665, 0.5389], ["Ga", 0.8304, 0.0005, 0.5387], ["Ga", 0.6667, 0.1661, 0.5393], ["Ga", 0.8333, 0.4996, 0.5384], ["Ga", 0.9991, 0.8315, 0.5372], ["Ga", 0.9983, 0.3327, 0.5392], ["N", 0.0, 0.5, 0.5247], ["N", 0.1667, 0.8333, 0.5247], ["N", 0.0, 0.0, 0.5247], ["N", 0.1667, 0.3333, 0.5247], ["N", 0.3333, 0.6667, 0.5247], ["N", 0.3333, 0.1667, 0.5247], ["N", 0.5, 0.5, 0.5247], ["N", 0.6667, 0.8333, 0.5247], ["N", 0.5, 0.0, 0.5247], ["N", 0.6667, 0.3333, 0.5247], ["N", 0.8333, 0.6667, 0.5247], ["N", 0.8333, 0.1667, 0.5247], ["Ga", 0.0, 0.5, 0.4833], ["Ga", 0.1667, 0.8333, 0.4833], ["Ga", 0.0, 0.0, 0.4833], ["Ga", 0.1667, 0.3333, 0.4833], ["Ga", 0.3333, 0.6667, 0.4833], ["Ga", 0.3333, 0.1667, 0.4833], ["Ga", 0.5, 0.5, 0.4833], ["Ga", 0.6667, 0.8333, 0.4833], ["Ga", 0.5, 0.0, 0.4833], ["Ga", 0.6667, 0.3333, 0.4833], ["Ga", 0.8333, 0.6667, 0.4833], ["Ga", 0.8333, 0.1667, 0.4833], ["N", 0.1667, 0.6667, 0.4698], ["N", 0.3333, 1.0, 0.4698], ["N", 0.1667, 0.1667, 0.4698], ["N", 0.3333, 0.5, 0.4698], ["N", 0.5, 0.8333, 0.4698], ["N", 0.5, 0.3333, 0.4698], ["N", 0.6667, 0.6667, 0.4698], ["N", 0.8333, 1.0, 0.4698], ["N", 0.6667, 0.1667, 0.4698], ["N", 0.8333, 0.5, 0.4698], ["N", 0.0, 0.8333, 0.4698], ["N", 1.0, 0.3333, 0.4698], ["Ga", 0.1667, 0.6667, 0.4284], ["Ga", 0.3333, 1.0, 0.4284], ["Ga", 0.1667, 0.1667, 0.4284], ["Ga", 0.3333, 0.5, 0.4284], ["Ga", 0.5, 0.8333, 0.4284], ["Ga", 0.5, 0.3333, 0.4284], ["Ga", 0.6667, 0.6667, 0.4284], ["Ga", 0.8333, 1.0, 0.4284], ["Ga", 0.6667, 0.1667, 0.4284], ["Ga", 0.8333, 0.5, 0.4284], ["Ga", 0.0, 0.8333, 0.4284], ["Ga", 1.0, 0.3333, 0.4284], ["N", 0.0, 0.5, 0.4149], ["N", 0.1667, 0.8333, 0.4149], ["N", 0.0, 0.0, 0.4149], ["N", 0.1667, 0.3333, 0.4149], ["N", 0.3333, 0.6667, 0.4149], ["N", 0.3333, 0.1667, 0.4149], ["N", 0.5, 0.5, 0.4149], ["N", 0.6667, 0.8333, 0.4149], ["N", 0.5, 0.0, 0.4149], ["N", 0.6667, 0.3333, 0.4149], ["N", 0.8333, 0.6667, 0.4149], ["N", 0.8333, 0.1667, 0.4149], ["Ga", 0.0, 0.5, 0.3735], ["Ga", 0.1667, 0.8333, 0.3735], ["Ga", 0.0, 0.0, 0.3735], ["Ga", 0.1667, 0.3333, 0.3735], ["Ga", 0.3333, 0.6667, 0.3735], ["Ga", 0.3333, 0.1667, 0.3735], ["Ga", 0.5, 0.5, 0.3735], ["Ga", 0.6667, 0.8333, 0.3735], ["Ga", 0.5, 0.0, 0.3735], ["Ga", 0.6667, 0.3333, 0.3735], ["Ga", 0.8333, 0.6667, 0.3735], ["Ga", 0.8333, 0.1667, 0.3735], ["N", 0.1667, 0.6667, 0.36], ["N", 0.3333, 1.0, 0.36], ["N", 0.1667, 0.1667, 0.36], ["N", 0.3333, 0.5, 0.36], ["N", 0.5, 0.8333, 0.36], ["N", 0.5, 0.3333, 0.36], ["N", 0.6667, 0.6667, 0.36], ["N", 0.8333, 1.0, 0.36], ["N", 0.6667, 0.1667, 0.36], ["N", 0.8333, 0.5, 0.36], ["N", 0.0, 0.8333, 0.36], ["N", 1.0, 0.3333, 0.36], ["H", 0.3333, 1.0, 0.3384], ["H", 0.1667, 0.1667, 0.3384], ["H", 0.3333, 0.5, 0.3384], ["H", 0.5, 0.8333, 0.3384], ["H", 0.6667, 0.6667, 0.3384], ["H", 0.6667, 0.1667, 0.3384], ["H", 0.8333, 0.5, 0.3384], ["H", 0.0, 0.8333, 0.3384], ["H", 1.0, 0.3333, 0.3384], ["Ga", 0.9982, 0.4988, 0.9992], ["Ga", 0.1655, 0.8275, 0.9978], ["Ga", 0.0028, 0.9969, 0.0003], ["Ga", 0.1682, 0.3344, 0.008], ["Ga", 0.3322, 0.6619, 0.9964], ["Ga", 0.3385, 0.1698, 0.001], ["Ga", 0.5108, 0.5082, 0.0004], ["Ga", 0.6744, 0.8396, 0.9961], ["Ga", 0.5019, 0.0007, 0.0061], ["Ga", 0.6693, 0.3373, 0.998], ["Ga", 0.8374, 0.6687, 0.9999], ["Ga", 0.8391, 0.1679, 0.9997], ["N", 0.1703, 0.6642, 0.0128], ["N", 0.333, 0.998, 0.0131], ["N", 0.1687, 0.1666, 0.0143], ["N", 0.3382, 0.502, 0.0132], ["N", 0.5012, 0.8309, 0.0111], ["N", 0.5053, 0.3378, 0.0139], ["N", 0.6721, 0.6759, 0.0138], ["N", 0.8367, 0.0008, 0.0133], ["N", 0.67, 0.1689, 0.013], ["N", 0.8337, 0.4994, 0.0137], ["N", 0.0068, 0.8348, 0.0142], ["N", 0.0015, 0.3345, 0.0148], ["Ga", 0.167, 0.6664, 0.0539], ["Ga", 0.331, 0.9986, 0.0551], ["Ga", 0.1662, 0.1646, 0.0558], ["Ga", 0.3362, 0.5026, 0.0552], ["Ga", 0.5006, 0.8308, 0.0542], ["Ga", 0.5018, 0.3348, 0.0547], ["Ga", 0.6686, 0.669, 0.0544], ["Ga", 0.8332, 0.9992, 0.0543], ["Ga", 0.6686, 0.1692, 0.055], ["Ga", 0.8332, 0.5003, 0.0544], ["Ga", 0.0007, 0.8328, 0.0547], ["Ga", 0.9984, 0.334, 0.0558], ["N", 0.0, 0.5, 0.0684], ["N", 0.1667, 0.8333, 0.0684], ["N", 0.0, 0.0, 0.0684], ["N", 0.1667, 0.3333, 0.0684], ["N", 0.3333, 0.6667, 0.0684], ["N", 0.3333, 0.1667, 0.0684], ["N", 0.5, 0.5, 0.0684], ["N", 0.6667, 0.8333, 0.0684], ["N", 0.5, 0.0, 0.0684], ["N", 0.6667, 0.3333, 0.0684], ["N", 0.8333, 0.6667, 0.0684], ["N", 0.8333, 0.1667, 0.0684], ["Ga", 0.0, 0.5, 0.1098], ["Ga", 0.1667, 0.8333, 0.1098], ["Ga", 0.0, 0.0, 0.1098], ["Ga", 0.1667, 0.3333, 0.1098], ["Ga", 0.3333, 0.6667, 0.1098], ["Ga", 0.3333, 0.1667, 0.1098], ["Ga", 0.5, 0.5, 0.1098], ["Ga", 0.6667, 0.8333, 0.1098], ["Ga", 0.5, 0.0, 0.1098], ["Ga", 0.6667, 0.3333, 0.1098], ["Ga", 0.8333, 0.6667, 0.1098], ["Ga", 0.8333, 0.1667, 0.1098], ["N", 0.1667, 0.6667, 0.1233], ["N", 0.3333, 1.0, 0.1233], ["N", 0.1667, 0.1667, 0.1233], ["N", 0.3333, 0.5, 0.1233], ["N", 0.5, 0.8333, 0.1233], ["N", 0.5, 0.3333, 0.1233], ["N", 0.6667, 0.6667, 0.1233], ["N", 0.8333, 1.0, 0.1233], ["N", 0.6667, 0.1667, 0.1233], ["N", 0.8333, 0.5, 0.1233], ["N", 0.0, 0.8333, 0.1233], ["N", 1.0, 0.3333, 0.1233], ["Ga", 0.1667, 0.6667, 0.1647], ["Ga", 0.3333, 1.0, 0.1647], ["Ga", 0.1667, 0.1667, 0.1647], ["Ga", 0.3333, 0.5, 0.1647], ["Ga", 0.5, 0.8333, 0.1647], ["Ga", 0.5, 0.3333, 0.1647], ["Ga", 0.6667, 0.6667, 0.1647], ["Ga", 0.8333, 1.0, 0.1647], ["Ga", 0.6667, 0.1667, 0.1647], ["Ga", 0.8333, 0.5, 0.1647], ["Ga", 0.0, 0.8333, 0.1647], ["Ga", 1.0, 0.3333, 0.1647], ["N", 0.0, 0.5, 0.1782], ["N", 0.1667, 0.8333, 0.1782], ["N", 0.0, 0.0, 0.1782], ["N", 0.1667, 0.3333, 0.1782], ["N", 0.3333, 0.6667, 0.1782], ["N", 0.3333, 0.1667, 0.1782], ["N", 0.5, 0.5, 0.1782], ["N", 0.6667, 0.8333, 0.1782], ["N", 0.5, 0.0, 0.1782], ["N", 0.6667, 0.3333, 0.1782], ["N", 0.8333, 0.6667, 0.1782], ["N", 0.8333, 0.1667, 0.1782], ["Ga", 0.0, 0.5, 0.2196], ["Ga", 0.1667, 0.8333, 0.2196], ["Ga", 0.0, 0.0, 0.2196], ["Ga", 0.1667, 0.3333, 0.2196], ["Ga", 0.3333, 0.6667, 0.2196], ["Ga", 0.3333, 0.1667, 0.2196], ["Ga", 0.5, 0.5, 0.2196], ["Ga", 0.6667, 0.8333, 0.2196], ["Ga", 0.5, 0.0, 0.2196], ["Ga", 0.6667, 0.3333, 0.2196], ["Ga", 0.8333, 0.6667, 0.2196], ["Ga", 0.8333, 0.1667, 0.2196], ["N", 0.1667, 0.6667, 0.2331], ["N", 0.3333, 1.0, 0.2331], ["N", 0.1667, 0.1667, 0.2331], ["N", 0.3333, 0.5, 0.2331], ["N", 0.5, 0.8333, 0.2331], ["N", 0.5, 0.3333, 0.2331], ["N", 0.6667, 0.6667, 0.2331], ["N", 0.8333, 1.0, 0.2331], ["N", 0.6667, 0.1667, 0.2331], ["N", 0.8333, 0.5, 0.2331], ["N", 0.0, 0.8333, 0.2331], ["N", 1.0, 0.3333, 0.2331], ["H", 0.3333, 1.0, 0.2547], ["H", 0.1667, 0.1667, 0.2547], ["H", 0.3333, 0.5, 0.2547], ["H", 0.5, 0.8333, 0.2547], ["H", 0.6667, 0.6667, 0.2547], ["H", 0.6667, 0.1667, 0.2547], ["H", 0.8333, 0.5, 0.2547], ["H", 0.0, 0.8333, 0.2547], ["H", 1.0, 0.3333, 0.2547], ["Y", 0.7499, 0.0029, 0.7568], ["O", 0.4834, 0.493, 0.6333], ["O", 0.5185, 0.0996, 0.8472], ["Y", 0.5924, 0.6678, 0.7858], ["O", 0.7094, 0.4413, 0.8705], ["Y", 0.1021, 0.7705, 0.8139], ["Y", 0.4131, 0.5653, 0.7185], ["O", 0.9944, 0.1117, 0.9094], ["Mg", 0.7027, 0.7001, 0.9411], ["O", 0.8171, 0.488, 0.7423], ["O", 0.9843, 0.7851, 0.7366], ["O", 0.6905, 0.1174, 0.9077], ["Mg", 0.006, 0.8256, 0.9413], ["O", 0.0151, 0.0028, 0.9616], ["Mg", 0.6476, 0.1681, 0.6497], ["O", 0.8578, 0.1779, 0.962], ["Mg", 0.8912, 0.4585, 0.8646], ["O", 0.9914, 0.4797, 0.9613], ["Y", 0.9168, 0.3823, 0.8018], ["Y", 0.3552, 0.3355, 0.7733], ["Y", 0.0522, 0.2529, 0.7259], ["O", 0.7242, 0.053, 0.7111], ["O", 0.9629, 0.4177, 0.8993], ["O", 0.6615, 0.3284, 0.6313], ["O", 0.8308, 0.6578, 0.6309], ["O", 0.3178, 0.6328, 0.9575], ["O", 0.6327, 0.6955, 0.7401], ["Y", 0.0653, 0.9653, 0.7046], ["O", 0.3008, 0.6893, 0.6296], ["O", 0.6902, 0.864, 0.9568], ["O", 0.0088, 0.0945, 0.8496], ["O", 0.538, 0.7863, 0.6891], ["O", 0.8451, 0.5489, 0.685], ["Y", 0.5782, 0.8846, 0.9061], ["Mg", 0.4633, 0.2478, 0.7096], ["Mg", 0.694, 0.1399, 0.8654], ["O", 0.2853, 0.1234, 0.6904], ["O", 0.5141, 0.9312, 0.7552], ["O", 0.5327, 0.5295, 0.962], ["Mg", 0.8688, 0.031, 0.9431], ["O", 0.8223, 0.1634, 0.6387], ["Y", 0.282, 0.2933, 0.6639], ["O", 0.793, 0.8686, 0.7859], ["O", 0.6569, 0.329, 0.9593], ["O", 0.3258, 0.1712, 0.6322], ["Y", 0.7715, 0.6451, 0.7171], ["Y", 0.4745, 0.869, 0.838], ["O", 0.4999, 0.4923, 0.8502], ["Mg", 0.6694, 0.3993, 0.7694], ["Y", 0.9907, 0.9289, 0.8796], ["Y", 0.5146, 0.0877, 0.7883], ["O", 0.3299, 0.8704, 0.805], ["O", 0.973, 0.0397, 0.7407], ["Mg", 0.3638, 0.376, 0.8794], ["Mg", 0.3315, 0.4891, 0.8319], ["O", 0.8223, 0.7928, 0.8486], ["O", 0.159, 0.8234, 0.6881], ["Y", 0.7599, 0.2827, 0.7204], ["Y", 0.819, 0.3126, 0.934], ["O", 0.039, 0.1621, 0.6836], ["Mg", 0.961, 0.8964, 0.7664], ["Y", 0.767, 0.9506, 0.6723], ["O", 0.3439, 0.1854, 0.9635], ["Y", 0.8124, 0.9649, 0.8279], ["Y", 0.6647, 0.4901, 0.6552], ["Y", 0.1865, 0.1493, 0.9324], ["O", 0.0806, 0.9392, 0.7974], ["O", 0.3903, 0.1867, 0.8011], ["Y", 0.3322, 0.0099, 0.8791], ["O", 0.8688, 0.236, 0.7586], ["O", 0.1642, 0.9716, 0.9111], ["O", 0.433, 0.6798, 0.8152], ["O", 0.6703, 0.9399, 0.8638], ["Y", 0.0124, 0.6788, 0.6544], ["O", 0.2787, 0.4827, 0.6789], ["Mg", 0.4083, 0.5486, 0.9348], ["O", 0.1536, 0.9108, 0.8524], ["O", 0.1452, 0.8624, 0.6288], ["Y", 0.1954, 0.1173, 0.8254], ["O", 0.9824, 0.3944, 0.7052], ["O", 0.5637, 0.1565, 0.6884], ["O", 0.1549, 0.8015, 0.9596], ["O", 0.4924, 0.0059, 0.6333], ["O", 0.9763, 0.5589, 0.8301], ["O", 0.5614, 0.6712, 0.9094], ["O", 0.6564, 0.8273, 0.6342], ["O", 0.2267, 0.4223, 0.8672], ["Y", 0.316, 0.9985, 0.6559], ["O", 0.2245, 0.3194, 0.8074], ["Y", 0.4422, 0.6584, 0.6514], ["Y", 0.0224, 0.2749, 0.8766], ["O", 0.0964, 0.6122, 0.7749], ["O", 0.8698, 0.2741, 0.8456], ["O", 0.3837, 0.5519, 0.7651], ["O", 0.5719, 0.47, 0.7908], ["O", 0.1513, 0.3095, 0.6308], ["Y", 0.6866, 0.6273, 0.8755], ["Mg", 0.4998, 0.3497, 0.9471], ["Mg", 0.1502, 0.6349, 0.9453], ["O", 0.844, 0.6871, 0.9627], ["O", 0.5465, 0.2332, 0.7463], ["O", 0.6978, 0.3075, 0.8014], ["O", 0.2733, 0.3249, 0.7306], ["O", 0.361, 0.3602, 0.9201], ["O", 0.6521, 0.0004, 0.8054], ["Y", 0.3245, 0.7126, 0.7734], ["O", 0.9974, 0.4954, 0.6328], ["O", 0.2944, 0.7018, 0.727], ["Y", 0.0253, 0.3502, 0.6593], ["O", 0.3977, 0.851, 0.884], ["Y", 0.5517, 0.3265, 0.8355], ["Y", 0.0559, 0.6269, 0.7278], ["Y", 0.4783, 0.9189, 0.711], ["O", 0.8596, 0.8322, 0.6868], ["O", 0.8532, 0.7722, 0.9099], ["O", 0.3434, 0.2045, 0.8638], ["O", 0.5377, 0.4522, 0.6959]]}, "definitions": "The barrier for holes is the channel's valence edge less the insulator's, and that for electrons is the insulator's conduction edge less the channel's. By our own rule, the glass's valence edge passes over one filled level for every 20 anions, which in oxides usually puts it 0.2 to 0.7 eV under the highest, and with nitrogen can put it further. Its conduction edge passes over up to as many empty levels that are spread over fewer than ten atoms.", "run_times": ["r²SCAN and HSE06 on the channel's crystal (4 atoms): 11 s on 16 vCPUs (Intel Xeon).", "melt, quench and vibrations of the glass with PET-MAD, 6 runs (101 atoms): 1,499 to 1,722 s each on 4 vCPUs (AMD EPYC).", "r²SCAN relaxation of the glass in the DFT code, 6 runs (101 atoms): 136 to 743 s each on 16 vCPUs (AMD EPYC, Intel Xeon).", "levels of the glass in the DFT code, once with HSE06 and twice with dielectric-dependent PBE0, 6 runs (101 atoms): 193 to 607 s each on 16 vCPUs (AMD EPYC, Intel Xeon).", "melt and quench of the insulator on the channel with PET-MAD, 10 runs (285 atoms): 674 to 2,874 s each on 16 vCPUs (AMD EPYC, Intel Xeon).", "r²SCAN relaxation of the stack in the DFT code, 10 runs (375 atoms): 309 to 876 s each on 16 vCPUs (AMD EPYC, Intel Xeon)."]}